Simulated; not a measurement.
{"formula": "Y4NiIr3", "space_group": "Pmmm", "property": "Mössbauer parameters", "of": {"nucleus": "193Ir"}, "method": {"name": "r²SCAN", "program": "dft", "known_error": "These runs use's own PAW data, which differ from the ground state's."}, "notes": ["Spin–orbit coupling is left out, which can move the gradients at and beside Ir. In our tests it moved some heavy elements' by next to nothing, and Bi's in Bi₂Se₃ by over half."], "caution": "Some of these results are doubtful; see the notes after them.", "values": {"sites": {"Ir1": {"isomer_shift_mm_per_s": 1.38, "quadrupole_splitting_mm_per_s": -0.61, "Vzz_1e21_V_per_m2": -3.82, "asymmetry": 0.44, "Vzz_axis": "along a"}, "Ir2": {"isomer_shift_mm_per_s": 1.7, "quadrupole_splitting_mm_per_s": -0.8, "Vzz_1e21_V_per_m2": -5.16, "asymmetry": 0.04, "Vzz_axis": "along a"}}, "mean_isomer_shift_mm_per_s": 1.59}, "structure": {"cell": {"a": 3.349, "b": 4.859, "c": 9.715}, "sites": [["Y", "1a", 0, 0, 0], ["Y", "1c", 0, 0, 0.5], ["Y", "2r", 0, 0.5, 0.249], ["Ni", "1f", 0.5, 0.5, 0], ["Ir", "1h", 0.5, 0.5, 0.5], ["Ir", "2s", 0.5, 0, 0.2479]], "relaxed_in": "r²SCAN", "starting_structure": "a calculated one from the Alexandria database"}, "ground_state": {"method": "r²SCAN", "program": "dft", "energy_above_hull_meV_per_atom": 40, "magnetic_order": "none"}, "notes_on_the_results": {"notes": ["The parameters are for atoms at rest. Velocities are for the γ ray of 73 keV. The splitting has the sign of eQVzz, for the ground level's tabulated quadrupole moment Q of +751 mb (Stone, IAEA, INDC(NDS)-0833, 2021). A site's number counts its element's sites in the structure's order.", "At Ir1, a coarser mesh of k-points changes the quadrupole splitting by 0.03 mm/s.", "By Löwdin's projections in the DFT code, Ir1's d orbitals hold 8.15 electrons, and dxy + dx²−y² − (dxz + dyz)/2 − dz² is +0.06, with z along the axis of Vzz; Ir2's d orbitals hold 8.15 electrons, and dxy + dx²−y² − (dxz + dyz)/2 − dz² is +0.05, with z along the axis of Vzz. These counts move charge from anions to cations, so they compare only between sites with like neighbours, and to about 0.03 electron. A positive imbalance makes Vzz more positive, but uneven p orbitals, which aren't counted, often outweigh it.", "The isomer shift is against Ir metal, from the density at the nucleus by a straight line that is fitted to the measured shifts of 7 sites. So few sites make the known error itself unsure, and five of them are complex ions, which we calculated in salts of our own choice."]}, "run_times": {"this_property": ["r²SCAN single point with electric field gradients (8 atoms, 2,448 k-points): 2.2 min on 4 vCPUs (Intel Xeon).", "r²SCAN single point with electric field gradients on a coarser k-mesh as a check (8 atoms, 1,200 k-points): 86 s on 4 vCPUs (Intel Xeon).", "r²SCAN single point (8 atoms, 576 k-points): 40 s on 4 vCPUs (AMD EPYC).", "Together these used 17 vCPU-minutes."]}}